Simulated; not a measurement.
{"formula": "Ag2HgO4", "space_group": "I4_1/a", "property": "band gap", "method": {"name": "HSE06, without phonons or spin–orbit coupling, but for the values that name the coupling", "program": "dft", "known_error": "In our one test on a compound with trivalent Cu, Ag or Au, the mixed-valent AgO, HSE06's gap was a few tenths of an eV narrower than the measured one, though it often overstates other metals' gaps between d levels."}, "notes": ["The change that spin–orbit coupling makes to the gap is from HSE06 made self-consistent with it."], "structure": {"origin_choice": 2, "cell": {"a": 5.954, "c": 10.127}, "sites": [["Ag", "8c", 0, 0, 0], ["Hg", "4b", 0, 0.25, 0.625], ["O", "16f", 0.1525, 0.0439, 0.826]], "relaxed_in": "r²SCAN", "starting_structure": "a guess, made by putting other elements into a structure that a learned potential had relaxed, and scaling its cell"}, "values": {"band_gap_eV": 1.9, "gap_type": "direct", "valence_top_at": "Γ", "conduction_bottom_at": "Γ", "least_direct_gap_eV": 1.9, "band_gap_with_spin_orbit_eV": 1.87, "least_direct_gap_with_spin_orbit_eV": 1.87}, "ground_state": {"method": "r²SCAN", "program": "dft", "energy_above_hull_meV_per_atom": 40, "band_gap_eV": 0.91, "band_gap_with_spin_orbit_eV": 0.89, "magnetic_order": "none"}, "notes_on_the_results": {"notes": ["In hindsight, the test on AgO probably shows no error of HSE06's."]}, "run_times": {"this_property": ["HSE06 single point with band energies, 2 runs (14 atoms): 20 s (3×3×3 k-mesh, bands at 2 k-points) and 67 s (5×5×5 k-mesh, bands at 7 k-points) on 16 vCPUs (Intel Xeon).", "HSE06+SOC single point with band energies (14 atoms, 3×3×3 k-mesh, bands at 2 k-points): 2.5 min on 16 vCPUs (Intel Xeon).", "Together these used 64 vCPU-minutes."]}}